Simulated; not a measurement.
{"material": "amorphous SiO₂/largely crystalline HfO₂ with an oxide layer of 50% Ta and 50% Tl", "family": "dipole layers between amorphous silica and largely crystalline hafnia", "design": {"dopant": "Tl", "codopant": "Ta", "share": 50}, "added_cations_1e14_per_cm2": {"Ta": 3.63, "Tl": 3.63}, "method": "Learned potentials made this structure. NEP89 quenched the two films, and PET-MAD relaxed them, and then, with every mass set to 25 u, melted the middle of the stack at 5000 K, held it at 3200 K for 4.5 ps, cooled it to 1400 K in 9 ps and then to 100 K, and relaxed it. r²SCAN at 500 eV (PAW, Γ point, dipole correction) then relaxed it for up to 12 steps, towards 0.12 eV/Å. Atoms tagged 0 stayed where the potentials put them, and those tagged 2 moved as one body. The undoped stacks' and crystalline oxides' values were calculated beforehand in the DFT code, with the same PAW files. A threshold shift is the vacuum step of a blank, which is the same stack with a layer of HfO₂, less this stack's.", "check_against_measurements": "This method missed its check: for six elements, differences between mean shifts were 0.32 V off, where 0.25 was allowed and predicting no change gives 0.44. That supports a large change's direction, and not its size. The other quantities are unchecked. No measured shift was compared for Tl.", "limits": "There is no silicon channel, gate metal or fixed charge, and the layer was put at the interface by hand. The potentials have no explicit long-range electrostatics. PET-MAD's energies favour large dipoles more than r²SCAN's do, so it probably exaggerates differences between layers. The slab's free faces can set its gap. The melt's height is fixed by an assumed volume for each oxide, which the added thickness mostly repeats.", "note": "This is one small glass. Its step scatters from glass to glass by 0.6 to 1.2 V, depending on the layer, so only the mean of many is a prediction. A state's shares are as the DFT code divides it among the atoms, and another division would give other shares.", "zero_of_the_shifts": "The blank only adds HfO₂ to HfO₂, which should shift nothing, yet its vacuum step lies 0.26 ± 0.05 V from that of the stack with no layer, for an unknown cause. So the zero of these shifts is unsure by about that much, and those from the blank were mostly more negative than the measured ones.", "threshold_shift_of_all_cells_V": {"mean": -0.627, "standard_error": 0.073, "cells": 128, "mean_from_the_stack_with_no_layer": -0.362}, "r2SCAN": {"vacuum_step_hafnia_less_silica_eV": 0.321, "slab_gap_eV": 3.395, "highest_filled_state_shares": {"Si": 0.0, "O": 0.62, "Hf": 0.05, "Tl": 0.32, "Ta": 0.01}, "lowest_empty_state_shares": {"Si": 0.08, "O": 0.43, "Hf": 0.01, "Tl": 0.46, "Ta": 0.02}, "threshold_shift_V": -2.403, "largest_force_left_eV_per_angstrom": 0.102, "dopants": {"Ta": {"effective_coordination_number": 4.99, "oxygen_bond_angstrom": 1.935, "share_of_its_oxygens_on_Si": 0.33, "share_of_its_oxygens_on_Hf": 0.67}, "Tl": {"effective_coordination_number": 4.83, "oxygen_bond_angstrom": 2.708, "share_of_its_oxygens_on_Si": 0.57, "share_of_its_oxygens_on_Hf": 0.52}}, "Si_O_Si_bridges": 42, "oxygens_on_one_Si": 12, "O_O_bonds": 0}, "structure_from_the_learned_potentials": {"cell_angstrom": [10.5, 10.5, 29.0], "elements": "Si Si Si O O Si O Si O O O O O Si O Si O Si O O O Si O O Si O O O O O Si Si Si O Si Si O Si O O O O Si O Si O O O O O Si Si O O O Si Si O O O Si O O Si O O O O O O O O Hf O O O Hf O O O O O O O O O O O Hf Hf O O O O Hf O Hf Hf Hf Hf Hf O O O O Hf O Hf O Hf Hf O O O O Hf O O Hf O Hf Hf Hf O O Hf Hf O Hf Hf O O O O Hf O O O O O O O O O O O O O Tl Ta O Tl O O O Tl O O O Ta O Tl Ta Ta", "tags": "10000010011110101010001000001111110011000001101000111111111011110110100012221221221222211111122111212121121212221121112221122111221221211122122111111111111111111111", "positions_angstrom": [[4.529, 7.568, 11.222], [4.351, 6.326, 8.621], [2.448, 8.462, 7.772], [2.838, 4.144, 5.932], [7.627, 9.33, 5.075], [5.653, 1.527, 7.522], [5.317, 0.577, 8.773], [7.677, 0.293, 5.769], [6.146, 0.677, 6.202], [0.572, 5.18, 12.511], [8.837, 9.162, 14.144], [3.93, 6.433, 10.183], [6.019, 6.937, 11.614], [7.079, 5.138, 5.875], [9.569, 10.474, 11.768], [1.261, 4.443, 6.182], [1.768, 2.681, 9.566], [0.442, 7.311, 6.123], [4.679, 8.97, 10.378], [1.574, 8.473, 6.389], [0.241, 3.421, 5.381], [9.214, 2.897, 5.697], [8.433, 4.441, 16.764], [8.537, 1.519, 5.038], [8.112, 7.9, 5.705], [5.745, 7.101, 8.463], [7.882, 7.853, 7.326], [10.353, 6.924, 7.574], [9.804, 3.821, 9.943], [0.9, 0.284, 9.979], [0.055, 7.628, 9.079], [9.868, 10.364, 10.167], [7.591, 7.206, 11.31], [0.109, 6.556, 10.286], [7.291, 6.694, 8.315], [4.309, 4.074, 6.611], [7.716, 8.787, 11.613], [8.432, 9.767, 12.675], [3.362, 9.729, 8.12], [4.557, 2.524, 6.923], [8.149, 4.062, 5.313], [8.451, 0.153, 7.187], [8.473, 1.536, 8.055], [9.607, 8.911, 9.494], [4.169, 10.198, 9.456], [7.405, 5.312, 7.466], [1.511, 8.302, 9.057], [3.285, 7.091, 7.687], [7.002, 2.208, 8.125], [9.685, 7.836, 5.27], [7.654, 10.101, 15.037], [1.16, 4.764, 14.004], [7.922, 6.732, 9.779], [3.613, 7.696, 12.516], [2.198, 3.562, 13.84], [8.954, 4.993, 15.324], [1.922, 1.374, 10.581], [8.989, 1.065, 9.506], [3.505, 1.685, 17.28], [4.376, 4.826, 8.045], [10.416, 6.552, 11.912], [8.779, 6.485, 12.154], [2.166, 10.14, 13.681], [0.564, 3.623, 9.106], [0.984, 4.418, 7.802], [3.388, 0.743, 10.409], [1.646, 1.787, 12.089], [9.368, 2.627, 7.295], [2.239, 7.218, 17.794], [7.318, 6.586, 5.14], [1.026, 5.926, 5.544], [5.529, 4.662, 5.685], [3.41, 8.506, 18.712], [3.716, 6.465, 22.139], [6.203, 1.219, 23.898], [3.716, 9.964, 22.141], [8.644, 1.018, 17.732], [6.246, 6.465, 21.942], [0.998, 6.461, 21.963], [4.985, 4.628, 20.324], [6.202, 4.716, 23.896], [3.404, 1.211, 23.959], [5.898, 3.803, 17.894], [8.643, 8.213, 23.962], [0.958, 4.712, 23.919], [6.203, 8.221, 23.892], [8.973, 2.958, 22.147], [8.308, 2.599, 19.193], [6.35, 10.051, 19.596], [5.73, 8.097, 16.422], [4.734, 8.226, 20.264], [10.077, 4.881, 20.252], [2.124, 4.328, 16.792], [6.245, 9.972, 21.938], [2.255, 6.462, 23.542], [5.971, 10.0, 15.346], [2.142, 8.202, 13.93], [10.313, 2.96, 19.672], [10.09, 1.21, 22.442], [0.104, 9.805, 19.56], [7.496, 9.963, 23.526], [7.42, 5.173, 19.677], [1.0, 9.963, 21.961], [5.012, 9.472, 17.889], [9.73, 7.044, 17.861], [2.255, 2.96, 23.542], [1.761, 3.02, 19.136], [10.088, 4.71, 22.444], [10.067, 8.079, 20.351], [7.496, 6.463, 23.529], [2.255, 9.962, 23.542], [8.972, 9.961, 22.145], [4.641, 4.956, 15.66], [3.936, 7.797, 15.471], [6.248, 2.961, 21.939], [5.21, 1.177, 16.357], [8.26, 10.304, 19.37], [10.317, 1.115, 20.362], [7.496, 2.959, 23.528], [3.403, 8.212, 23.958], [4.834, 4.714, 22.423], [6.412, 3.123, 19.699], [5.805, 6.396, 19.711], [1.0, 2.956, 21.96], [3.718, 2.963, 22.143], [8.926, 6.544, 19.601], [3.143, 6.081, 16.404], [7.818, 8.862, 16.285], [4.833, 8.216, 22.42], [4.835, 1.214, 22.422], [6.673, 6.416, 16.3], [0.959, 8.214, 23.919], [8.642, 4.709, 23.96], [0.657, 7.776, 12.631], [10.089, 8.212, 22.444], [7.27, 7.797, 19.486], [0.851, 8.425, 15.528], [10.343, 4.27, 14.82], [0.959, 1.214, 23.919], [8.645, 1.209, 23.961], [4.743, 6.818, 17.964], [8.973, 6.462, 22.15], [3.402, 4.714, 23.957], [5.487, 1.275, 20.233], [6.558, 0.994, 17.892], [7.623, 4.621, 14.45], [6.163, 2.639, 15.497], [7.377, 0.285, 13.391], [6.113, 2.315, 12.979], [9.71, 8.123, 16.336], [4.055, 1.472, 14.485], [4.384, 4.983, 13.171], [10.012, 9.827, 17.612], [9.342, 6.576, 15.286], [1.988, 6.056, 14.617], [2.237, 5.472, 19.903], [1.357, 1.658, 15.57], [10.401, 2.18, 17.743], [8.353, 0.85, 15.775], [2.303, 1.511, 13.979], [2.022, 9.764, 19.185], [9.306, 3.032, 12.217], [6.458, 4.462, 16.205], [1.851, 2.581, 17.28]]}, "structure_after_r2SCAN": {"cell_angstrom": [10.5, 10.5, 29.0], "elements": "Si Si Si O O Si O Si O O O O O Si O Si O Si O O O Si O O Si O O O O O Si Si Si O Si Si O Si O O O O Si O Si O O O O O Si Si O O O Si Si O O O Si O O Si O O O O O O O O Hf O O O Hf O O O O O O O O O O O Hf Hf O O O O Hf O Hf Hf Hf Hf Hf O O O O Hf O Hf O Hf Hf O O O O Hf O O Hf O Hf Hf Hf O O Hf Hf O Hf Hf O O O O Hf O O O O O O O O O O O O O Tl Ta O Tl O O O Tl O O O Ta O Tl Ta Ta", "tags": "10000010011110101010001000001111110011000001101000111111111011110110100012221221221222211111122111212121121212221121112221122111221221211122122111111111111111111111", "positions_angstrom": [[4.502, 7.552, 11.222], [4.351, 6.326, 8.621], [2.448, 8.462, 7.772], [2.838, 4.144, 5.932], [7.627, 9.33, 5.075], [5.653, 1.527, 7.522], [5.311, 0.578, 8.776], [7.677, 0.293, 5.769], [6.146, 0.677, 6.202], [0.514, 5.005, 12.394], [8.957, 9.326, 14.216], [3.916, 6.422, 10.17], [5.99, 6.927, 11.611], [7.079, 5.138, 5.875], [9.584, 10.448, 11.738], [1.261, 4.443, 6.182], [1.767, 2.687, 9.511], [0.442, 7.311, 6.123], [4.667, 8.969, 10.386], [1.574, 8.473, 6.389], [0.241, 3.421, 5.381], [9.214, 2.897, 5.697], [8.087, 4.673, 16.587], [8.537, 1.519, 5.038], [8.112, 7.9, 5.705], [5.745, 7.101, 8.463], [7.882, 7.853, 7.326], [10.353, 6.924, 7.574], [9.748, 3.758, 9.897], [0.869, 0.285, 9.851], [0.059, 7.607, 9.08], [9.854, 10.345, 10.136], [7.579, 7.062, 11.332], [0.08, 6.469, 10.216], [7.291, 6.694, 8.315], [4.309, 4.074, 6.611], [7.916, 8.579, 11.709], [8.526, 9.69, 12.691], [3.362, 9.729, 8.12], [4.557, 2.524, 6.923], [8.149, 4.062, 5.313], [8.451, 0.153, 7.187], [8.473, 1.536, 8.055], [9.605, 8.884, 9.472], [4.158, 10.196, 9.462], [7.405, 5.312, 7.466], [1.52, 8.276, 9.063], [3.285, 7.091, 7.687], [7.002, 2.208, 8.125], [9.685, 7.836, 5.27], [7.429, 10.089, 14.923], [0.972, 4.659, 13.945], [7.904, 6.699, 9.772], [3.548, 7.653, 12.483], [1.976, 3.422, 13.871], [8.719, 5.072, 15.14], [1.866, 1.368, 10.506], [8.931, 1.026, 9.506], [3.274, 1.656, 17.02], [4.376, 4.826, 8.045], [10.337, 6.375, 11.835], [8.709, 6.166, 12.071], [1.847, 10.034, 13.442], [0.544, 3.631, 9.108], [0.984, 4.418, 7.802], [3.345, 0.736, 10.391], [1.507, 1.788, 11.984], [9.368, 2.627, 7.295], [2.04, 7.047, 17.756], [7.318, 6.586, 5.14], [1.026, 5.926, 5.544], [5.529, 4.662, 5.685], [3.155, 8.515, 18.386], [3.315, 6.397, 21.843], [5.802, 1.15, 23.602], [3.315, 9.896, 21.845], [8.34, 1.043, 17.636], [5.844, 6.397, 21.646], [0.597, 6.393, 21.666], [4.621, 4.54, 20.001], [5.801, 4.648, 23.6], [3.002, 1.143, 23.663], [5.658, 3.905, 17.578], [8.242, 8.145, 23.666], [0.556, 4.643, 23.623], [5.802, 8.153, 23.596], [8.571, 2.89, 21.851], [8.026, 2.61, 19.009], [5.951, 10.016, 19.394], [5.492, 8.058, 16.131], [4.395, 8.187, 19.955], [9.742, 4.822, 19.957], [1.86, 4.275, 16.702], [5.844, 9.904, 21.642], [1.854, 6.394, 23.246], [5.723, 9.991, 15.119], [2.002, 8.131, 13.844], [10.071, 2.909, 19.467], [9.689, 1.142, 22.146], [-0.158, 9.721, 19.34], [7.095, 9.895, 23.23], [7.092, 5.087, 19.48], [0.598, 9.895, 21.665], [4.774, 9.537, 17.622], [9.481, 7.036, 17.576], [1.853, 2.892, 23.246], [1.538, 2.736, 18.963], [9.686, 4.642, 22.148], [9.703, 8.006, 20.059], [7.094, 6.394, 23.233], [1.853, 9.894, 23.246], [8.571, 9.893, 21.849], [4.315, 4.87, 15.39], [3.574, 7.82, 15.35], [5.846, 2.893, 21.643], [4.99, 1.155, 16.176], [7.844, 10.225, 19.102], [9.903, 1.023, 20.041], [7.094, 2.891, 23.232], [3.002, 8.144, 23.662], [4.433, 4.646, 22.127], [6.069, 3.033, 19.369], [5.503, 6.297, 19.454], [0.599, 2.888, 21.664], [3.317, 2.895, 21.847], [8.604, 6.462, 19.272], [2.918, 5.992, 16.272], [7.543, 8.802, 16.056], [4.432, 8.148, 22.124], [4.434, 1.146, 22.126], [6.275, 6.426, 15.556], [0.558, 8.145, 23.623], [8.24, 4.641, 23.664], [0.488, 7.634, 12.56], [9.687, 8.144, 22.148], [6.959, 7.679, 19.154], [0.767, 8.334, 15.47], [10.118, 4.281, 14.748], [0.558, 1.146, 23.623], [8.244, 1.141, 23.665], [4.585, 6.812, 17.62], [8.572, 6.394, 21.854], [3.001, 4.646, 23.661], [5.047, 1.212, 19.991], [6.221, 1.228, 17.796], [7.502, 4.493, 14.21], [5.849, 2.638, 15.178], [7.272, 0.086, 13.245], [5.727, 1.946, 12.716], [9.529, 8.168, 16.102], [3.805, 1.275, 14.297], [4.06, 4.762, 12.956], [9.724, 9.832, 17.393], [9.11, 6.64, 14.992], [1.796, 5.968, 14.487], [1.928, 5.317, 19.69], [1.078, 1.44, 15.452], [10.088, 2.245, 17.503], [7.934, 0.901, 15.695], [2.038, 1.367, 13.872], [1.744, 9.709, 18.91], [8.924, 3.077, 12.232], [6.18, 4.443, 15.849], [1.579, 2.501, 17.1]]}, "run_times": ["melt and quench of 2 cells with the learned potential PET-MAD, 64 runs (164 atoms): 2,117 to 5,622 s each on 4 vCPUs (AMD EPYC, Intel Xeon).", "r²SCAN relaxation, 128 runs (164 atoms): 115 to 777 s each on 16 vCPUs (AMD EPYC, Intel Xeon).", "HSE06 single point, 4 runs (164 atoms): 643 to 810 s each on 16 vCPUs (AMD EPYC)."]}